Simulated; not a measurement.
{"formula": "YSc2N3", "space_group": "P-3m1", "property": "relaxed structure and formation energy", "method": {"name": "r²SCAN", "program": "dft", "known_error": "On compounds other than oxides and halides in our tests, it missed measured formation enthalpies by 0.06 eV per atom and volumes by 1.6% on average. Its competing phases and elements may have used any of our builds. Put on one zero, their energies agreed within 0.13 meV per atom in nine of ten, but about one magnetic run in fifty ended in another state."}, "notes": ["A learned potential took the relaxation's first steps, and DFT finished it. No distortion of lower symmetry was looked for, except any that an order of spins or orbitals brings, so the crystal may be unstable against one.", "The hull is built from a list of measured and predicted phases of these elements, in the same method. Most of those were relaxed by a learned potential and then loosely by DFT, which in a few left the potential's cell as it was.", "In our tests the cohesive energies of 22 transition metals missed by 0.4 eV per atom on average, and a compound carries its elements' errors in proportion.", "A label such as N1 counts that element's sites, in the structure's order.", "The formation energy is relative to hcp Y (ferromagnetic in r²SCAN, unlike the real metal; the moments lower that metal by about 40 meV per Y atom), hcp Sc (ferromagnetic in r²SCAN, unlike the real metal; the moments lower that metal by about 40 meV per Sc atom) and N₂ molecules.", "Our list of phases has no other structure of this formula, so none was compared."], "caution": "Some of these results are doubtful; see the notes after them.", "values": {"formation_energy_eV_per_atom": -2.052, "energy_above_hull_meV_per_atom": 54, "cohesive_energy_eV_per_atom": 6.48, "band_gap_eV": 0.36, "gap_is_direct": false, "least_direct_gap_eV": 1.12, "density_g_per_cm3": 4.91, "volume_Å3_per_atom": 12.45, "magnetic_order": "none", "dimensions_of_bonding": 3, "is_polar": false, "nearest_neighbours_Å": {"Sc–N": 2.29, "Y–N": 2.38}, "neighbours": {"Y": "6 N at 2.38 Å, 6 Y at 3.28 Å and 6 Sc at 3.32 Å [YN₆ octahedron, angles 87 to 93°]", "Sc": "6 N at 2.29 Å, 9 Sc (3 at 3.19 and 6 at 3.28 Å) and 3 Y at 3.32 Å [ScN₆ octahedron]", "N1": "6 Sc at 2.29 Å", "N2": "3 Sc at 2.29 Å and 3 Y at 2.38 Å"}, "lowest_mixture_of_other_formulas": [{"formula": "ScN", "space_group": "Fm-3m", "share_of_atoms": 0.667, "formation_energy_eV_per_atom": -2.18, "structure_is_from": "the Materials Project"}, {"formula": "YN", "space_group": "Fm-3m", "share_of_atoms": 0.333, "formation_energy_eV_per_atom": -1.959, "structure_is_from": "the Materials Project"}], "energy_above_that_mixture_meV_per_atom": 54}, "structure": {"cell": {"a": 3.278, "c": 8.029}, "sites": [["Y", "1a", 0, 0, 0], ["Sc", "2d", "1/3", "2/3", 0.3404], ["N", "1b", 0, 0, 0.5], ["N", "2d", "1/3", "2/3", 0.8198]], "relaxed_in": "r²SCAN", "before_relaxation": {"source": "a calculated one from the Open Quantum Materials Database", "space_group": "P-3m1", "cell": {"a": 3.279, "c": 8.027}, "sites": [["Y", "1a", 0, 0, 0], ["Sc", "2d", "1/3", "2/3", 0.3405], ["N", "1b", 0, 0, 0.5], ["N", "2d", "1/3", "2/3", 0.8193]]}}, "notes_on_the_results": {"notes": ["With a gap as narrow as this crystal's, r²SCAN can put the wrong valley lowest, as it does in Ge.", "Through its 6 N, Y shares edges with 6 Y and 6 Sc, and corners with 6 Sc. Through its 6 N, Sc shares edges with 3 Y and 9 Sc, and corners with 3 Y and 3 Sc (Sc–N–Sc 180°).", "No moments survive from a start with parallel spins.", "The band gap is indirect, from Γ to M. The least direct gap lies at M.", "In r²SCAN, a gap as narrow as this crystal's is often half the real one, or less."]}, "run_times": {"relaxation_and_ground_state": ["The learned potential PET-MAD, first guess at the structure, which DFT may not use (6 atoms): 12 s on 4 vCPUs (Intel Xeon).", "r²SCAN single point, 3 runs (6 atoms): from 4 s (576 k-points) to 5 s (144 k-points, spin-polarised) on 4 vCPUs, summing to 13 s.", "r²SCAN relaxation (6 atoms, 243 k-points, 5 steps): 4 s on 4 vCPUs (AMD EPYC 9R45).", "r²SCAN single point with band energies, 2 runs (6 atoms, 400 k-points): 8 s (bands at 11 k-points) and 14 s (bands at 207 k-points) on 4 vCPUs (Intel Xeon).", "Together these used 3.4 vCPU-minutes."]}}